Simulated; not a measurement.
{"formula": "EuS", "space_group": "Fm-3m", "property": "the optical frequencies, with the atoms that move in each", "method": {"name": "lattice dynamics at Γ, starting from the crystal as relaxed in rev-vdW-DF2", "program": "VASP 6.6.1", "run_in": "rev-vdW-DF2", "as_run": ["VASP calculated the vibrations at Γ from displacements in rev-vdW-DF2, for the relaxed crystal, in its magnetic order."], "in_general": "The harmonic frequencies at the zone centre of the primitive cell are calculated in the ground state's own method and magnetic order, for a metal or an insulator. They leave out the longitudinal shift, anharmonicity and the rest of the zone, so they can't show that a crystal is stable. Against 15 or more crystals' measurements, r²SCAN's and HSE06's highest frequency was typically 2 or 3% off, more if soft. Our DFT code gives the force constants, or VASP the forces on displaced atoms, from which our own scripts take them. The scripts impose the crystal's symmetry and the acoustic sum rule, and find the modes.", "caveats": ["The ground state's runs didn't search the filling of the open d or f shell, so a state of lower energy, perhaps with a gap, may have been missed."]}, "notes": ["VASP calculated the vibrations at Γ from displacements in rev-vdW-DF2, for the relaxed crystal, in its magnetic order."], "values": {"lowest_optical_vibration_at_Γ_in_cm⁻¹": 213, "highest_vibration_at_Γ_without_the_longitudinal_shift_in_cm⁻¹": 213}, "structure": {"cell": {"a": 5.794}, "sites": [["Eu", "4a", 0, 0, 0], ["S", "4b", 0.5, 0.5, 0.5]], "relaxed_in": "rev-vdW-DF2", "starting_structure": "a measured one from the Crystallography Open Database"}, "notes_on_the_results": {"notes": ["Optical vibrations at Γ in cm⁻¹: 213 (×3). Its kinetic energy is 83% S and 17% Eu.", "Each element's frequency in cm⁻¹, if one of its atoms moved in every primitive cell, all in step, with the other atoms held, as a root mean square over sites and directions: Eu 89 and S 193. The root mean square of all the frequencies at Γ, with the three acoustic ones as zero, is 150 cm⁻¹."]}, "run_times": {"this_calculation": ["VASP, rev-vdW-DF2 forces in one displaced cell for Γ phonons, 2 runs (2 atoms, 16×16×16 k-mesh, spin-polarised): 2.4 to 2.5 min each on 16 vCPUs (AMD EPYC)."]}}